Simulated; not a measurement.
{"formula": "YbGeBr4", "space_group": "P2/m", "property": "band gap", "method": {"name": "HSE06, without phonons or spin–orbit coupling, but for the values that name the coupling", "program": "dft", "known_error": "In our tests on two compounds of divalent ytterbium, HSE06's gap without spin–orbit coupling was 0.3 and 0.85 eV narrower than the measured one."}, "notes": ["HSE06's band edges were sought on its k-mesh, at points where the ground state's bands lie at or near their edges, and where its own levels pointed to a narrower gap. So a place that symmetry doesn't fix is usually taken from those bands, and is only rough.", "The change that spin–orbit coupling makes to the gap is from HSE06 made self-consistent with it.", "HSE06 puts ytterbium's filled 4f levels too high, so a gap that starts from them is too narrow, and far too narrow with the coupling.", "Coordinates of k are in the reciprocal axes of the conventional cell.", "The remaining notes are on the crystal's structure and ground state.", "r²SCAN binds trivalent Yb too weakly, by about 0.6 eV for each Yb atom beyond its usual error, and divalent YbCl₂ by 0.4, in our tests against measurement.", "r²SCAN puts ytterbium's filled 4f states too high, so the real gap may be much wider than r²SCAN's."], "values": {"band_gap_eV": 1.98, "gap_type": "direct", "valence_top_at": "near k = (0.12, 0, −0.02)", "conduction_bottom_at": "near k = (0.12, 0, −0.02)", "least_direct_gap_eV": 1.98, "band_gap_with_spin_orbit_eV": 1.38, "least_direct_gap_with_spin_orbit_eV": 1.38}, "structure": {"cell": {"a": 6.282, "b": 4.097, "c": 7.064, "beta": 89.94}, "sites": [["Yb", "1a", 0, 0, 0], ["Ge", "1f", 0, 0.5, 0.5], ["Br", "2m", 0.2515, 0, 0.3374], ["Br", "2n", 0.2558, 0.5, 0.8296]], "relaxed_in": "r²SCAN+rVV10", "starting_structure": "a calculated one from the Open Quantum Materials Database"}, "ground_state": {"method": "r²SCAN+rVV10", "program": "dft", "energy_above_hull_meV_per_atom": 68, "band_gap_eV": 0.21, "band_gap_with_spin_orbit_eV": 0.0, "magnetic_order": "none"}, "notes_on_the_results": {"notes": ["The valence bands are as high at Γ, to within 0.01 eV.", "The remaining notes are on the crystal's structure and ground state.", "Spin–orbit coupling takes the ground state's density of states at the Fermi level from 0.00 to 1.55 per eV per atom."]}, "run_times": {"this_property": ["HSE06 single point with band energies, 2 runs (6 atoms): 72 s (54 k-points, bands at 10 k-points) and 74 s (105 k-points, bands at 11 k-points) on 16 vCPUs.", "HSE06+SOC single point with band energies (6 atoms, 54 k-points, bands at 2 k-points): 5.3 min on 16 vCPUs (Intel Xeon).", "Together these used 2.1 vCPU-hours."]}}